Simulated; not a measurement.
{"formula": "SrYSi2", "space_group": "Amm2", "property": "electric field gradients and quadrupole couplings", "method": {"name": "r²SCAN", "program": "dft", "known_error": "These runs use the DFT code's usual PAW data, as the ground state did."}, "notes": ["The gradients are for atoms at rest. Vzz is the tensor's principal value of largest size. A coupling is the size of eQVzz/h, for the isotope's tabulated quadrupole moment Q (Stone, IAEA, INDC(NDS)-0833, 2021). A site's number counts its element's sites in the structure's order.", "The gradients are those of the magnetic state, whose order, uneven filling of the orbitals or slight distortion can give a site a gradient or an asymmetry that the structure's symmetry forbids. Where it makes a site's atoms differ, the largest is given. An NQR line leaves out the hyperfine field of that order, which would split it."], "caution": "Some of these results are doubtful; see the notes after them.", "values": {"sites": {"Sr": {"Vzz_1e21_V_per_m2": 0.47, "asymmetry": 0.98, "isotope": "87Sr", "quadrupole_coupling_size_MHz": 3.47, "highest_NQR_line_MHz": 0.532}, "Y": {"Vzz_1e21_V_per_m2": -3.64, "asymmetry": 1.0}, "Si1": {"Vzz_1e21_V_per_m2": -2.4, "asymmetry": 0.71}, "Si2": {"Vzz_1e21_V_per_m2": -3.87, "asymmetry": 0.55}}}, "structure": {"cell": {"a": 3.908, "b": 4.477, "c": 11.213}, "sites": [["Sr", "2a", 0, 0, 0], ["Y", "2b", 0.5, 0, 0.2801], ["Si", "2a", 0, 0, 0.7209], ["Si", "2b", 0.5, 0, 0.5868]], "relaxed_in": "r²SCAN", "starting_structure": "a calculated one from the Open Quantum Materials Database"}, "ground_state": {"method": "r²SCAN", "program": "dft", "energy_above_hull_meV_per_atom": 103, "magnetic_order": "antiferromagnetic"}, "notes_on_the_results": {"notes": ["At Y, Si1 and Si2, a coarser mesh of k-points may change the gradient by up to a quarter, or by 0.04 × 10²¹ V/m² where it is small.", "Where the asymmetry is near 1, Vzz's sign and axis say little.", "The remaining notes are on the crystal's structure and ground state.", "Only some starts reach its moments, and DFT often gives such a metal moments that the real one lacks, so this one's may not be real."]}, "run_times": {"this_property": ["r²SCAN single point with electric field gradients (8 atoms, 1,950 k-points, spin-polarised): 1.8 min on 16 vCPUs (Intel Xeon).", "r²SCAN single point with electric field gradients on a coarser k-mesh as a check (8 atoms, 880 k-points, spin-polarised): 82 s on 4 vCPUs (Intel Xeon).", "Together these used 34 vCPU-minutes."]}}